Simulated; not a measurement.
{"formula": "CaSc4In5", "space_group": "P4/mmm", "property": "plasma frequency and Fermi velocity", "method": {"name": "r²SCAN", "program": "The DFT code and BoltzTraP2 26.3.1", "known_error": "In our tests on 28 metals, its plasma frequencies missed the measured ones by 13% in the median and were mostly too high, most of all in the magnets Fe and FeSn, at 1.7 and 2.6 times the measured."}, "notes": ["BoltzTraP2 interpolated the bands from 570 irreducible k-points. The sums over the Fermi surface are at 300 K, without spin–orbit coupling. The plasma frequency is Drude's, unscreened. All electrons are taken to have one mean free path λ, which isn't calculated. Correlations that make electrons heavier are left out.", "These are the figures of the magnetic order that is given, and can change much with that order."], "caution": "The crystal's structure or ground state is in some doubt; see the notes after the results.", "values": {"plasma_frequency_eV": 3.09, "rms_fermi_velocity_1e5_m_per_s": 3.97, "resistivity_times_mean_free_path_1e-16_ohm_m2": 24.4, "lowest_plasma_frequency_eV": 2.22, "highest_plasma_frequency_eV": 3.44, "resistivity_times_mean_free_path_along_best_axis_1e-16_ohm_m2": 19.6, "resistivity_times_mean_free_path_along_worst_axis_1e-16_ohm_m2": 46.8, "spin_polarisation_of_current_percent": -22}, "structure": {"cell": {"a": 3.592, "c": 18.159}, "sites": [["Ca", "1a", 0, 0, 0], ["Sc", "2g", 0, 0, 0.2121], ["Sc", "2g", 0, 0, 0.4044], ["In", "1d", 0.5, 0.5, 0.5], ["In", "2h", 0.5, 0.5, 0.1163], ["In", "2h", 0.5, 0.5, 0.3088]], "relaxed_in": "r²SCAN", "starting_structure": "a calculated one from the Alexandria database"}, "ground_state": {"method": "r²SCAN", "program": "dft", "energy_above_hull_meV_per_atom": 45, "magnetic_order": "ferromagnetic", "kind_of_order_is_decided_in_this_method": false}, "notes_on_the_results": {"notes": ["The plasma frequency is 3.44 eV in the ab plane and 2.22 along c, with a root mean square of 3.09.", "The resistivity times λ is 19.6 × 10⁻¹⁶ Ω m² in the ab plane and 46.8 along c, with a harmonic mean of 24.4.", "The mean plasma frequency is 1.93 eV for the majority spin and 2.41 eV for the minority spin, which add in squares. In these sums the two spins have 0.30 and 0.24 states per eV and atom, with root-mean-square velocities of 3.32 and 4.66 × 10⁵ m/s. With one relaxation time, the current's spin polarisation is 22%, in favour of the minority spin.", "The remaining notes are on the crystal's structure and ground state.", "The magnetic order is undecided, since the lowest states are too close to rank with confidence. DFT often gives a metal weak moments that the real one lacks, so this one's may not be real."]}, "run_times": {"this_property": ["r²SCAN single point with band energies, 7 runs (10 atoms, 392 k-points, spin-polarised): from 22 s (bands at 45 k-points) to 62 s (bands at 320 k-points) on 16 vCPUs (AMD EPYC), summing to 5.1 min.", "BoltzTraP2, band interpolation and Boltzmann transport, 4 runs (10 atoms, 21 bands): from 10 s (45 irreducible k-points) to 17 s (570 irreducible k-points) on 4 vCPUs (AMD EPYC), summing to 50 s.", "Together these used 84 vCPU-minutes."]}}